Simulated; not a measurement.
{"formula": "Na5TaO5", "space_group": "C2/c", "property": "large polarons", "method": {"name": "r²SCAN, by Fröhlich's model and Feynman's solution of it, from the band masses, the Born charges and the vibrations at Γ", "program": "our DFT code", "known_error": "In our tests on six simple semiconductors and halides, the electrons' coupling lay within 20% of the value that follows from measurements in five (listed by Devreese, arXiv:cond-mat/0004497) and was half of it in CuCl (whose measured phonon we took from memory), and holes, edges of d or f bands and compounds of Pb, Bi or Po weren't tested."}, "notes": ["Spin–orbit coupling is left out. Where an edge is made of the levels of Ta, other than s levels, it can change that carrier's mass severalfold, and the other values change with the mass.", "Masses are in electron masses, at the polar phonons' energy from each band edge, and α is the Fröhlich coupling. The model leaves out short-range forces, which can trap a carrier whatever its α.", "The remaining notes are on the crystal's structure and ground state.", "In a wide-gap oxide of Ti, V, Nb, Ta, Mo or W, the gap in r²SCAN is typically 0 to 15% below the measured edge of absorption, by our tests."], "structure": {"cell": {"a": 6.264, "b": 10.199, "c": 9.984, "beta": 106.72}, "sites": [["Na", "4e", 0, 0.1699, 0.25], ["Na", "8f", 0.166, 0.3413, 0.0786], ["Na", "8f", 0.1705, 0.1147, 0.5492], ["Ta", "4e", 0, 0.5922, 0.25], ["O", "4e", 0, 0.4067, 0.25], ["O", "8f", 0.1318, 0.3286, 0.6182], ["O", "8f", 0.2033, 0.1068, 0.1047]], "relaxed_in": "r²SCAN", "starting_structure": "a calculated one from the Materials Project"}, "values": {"electron_frohlich_coupling": 2.46, "electron_polaron_binding_meV": 154, "electron_polaron_mass_m_e": 0.89, "hole_frohlich_coupling": 9.75, "hole_polaron_binding_meV": null, "hole_polaron_mass_m_e": null, "mean_longitudinal_polar_phonon_meV": 61}, "ground_state": {"method": "r²SCAN", "program": "our DFT code", "energy_above_hull_meV_per_atom": 0, "magnetic_order": "none"}, "notes_on_the_results": {"notes": ["ε∞ is 2.76 and ε₀ is 7.01, and 1/ε∞ − 1/ε₀, as a mean over directions, is 0.218. The longitudinal polar modes that screen most lie between 24 and 89 meV. One mean stands for them only roughly.", "Electrons, at Γ: the conductivity mass is 0.54, and α uses ⟨√m⟩² = 0.54. Summed over the polar modes, α is 2.46, and with a mean phonon of 61 meV the length √(ħ/2mω) is 10.8 Å. The polaron is bound by 154 meV, and its mass is 0.89.", "Holes, at Γ: the conductivity mass is 8.6, and α uses ⟨√m⟩² = 8.4. Summed over the polar modes, α is 9.75, and with a mean phonon of 60 meV the length √(ħ/2mω) is 2.8 Å. The polaron is bound by 775 meV, and its mass is 1200. With the band's anisotropy, the coupling adds to the polaron's mass, to first order, as α = 12.43 would in a round band. By direction and band, the masses run from about 2.9 to 20 or more, so one mass stands for them only roughly. The polaron's binding and mass count as no value, since so strongly coupled a carrier may well trap itself and hop, which a large polaron's model doesn't describe. The conductivity mass and the polaron's mass are unsure, since they depend on how the band is interpolated and averaged between the calculated directions.", "Each band within 0.12 eV of an edge is calculated out to 0.4 Å⁻¹ from it, and interpolated smoothly between the calculated directions. The conductivity mass is from the carriers' mean squared speed in those bands, by Boltzmann's weights. Their kT is set to two fifths of the phonons' energy, so that a parabolic band's current would be carried at that energy.", "For the coupling and the range of masses, a band is taken as a parabola in each direction, which understates α and the polaron's mass where it flattens further out. Where it doesn't reach the phonons' energy, the parabola is fitted where it comes nearest to that, and is rough. In the coupling, a split-off band counts by its Boltzmann factor at 300 K, or is left out if it's over 0.04 eV away and flat in some direction. A polaron's mass is the conductivity mass times the factor that Feynman's whole solution gives for the ellipsoid that best fits its band.", "The remaining notes are on the crystal's structure and ground state.", "An estimate puts this formula's other structure higher. It rests on a stored DFT result in ABINIT's r²SCAN, shifted by a fit to the scale of our DFT code's r²SCAN. Only the shift depends on a structure that a learned potential relaxed."]}, "run_times": {"this_property": ["Our DFT code, r²SCAN DFPT Γ-point phonons, permittivity and Born charges with their ground state (22 atoms, 45 k-points, further k-points of its own for the field's response): 58 s on 16 vCPUs (AMD EPYC).", "Our DFT code, r²SCAN single point with band energies (22 atoms, 45 k-points, bands at 105 k-points): 13 s on 16 vCPUs (AMD EPYC).", "Together these used 19 vCPU-minutes."]}}